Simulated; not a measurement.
{"formula": "BaFe2Se3", "space_group": "Pmc2_1", "property": "phonon spectrum", "method": {"name": "harmonic phonons by finite displacements in r²SCAN+rVV10", "program": "The DFT code for the forces and phonopy 4.13 for the interpolation, with our own scripts for the force constants and sums", "known_error": "In our tests of r²SCAN on magnetic insulators, mostly with a U, the highest optical frequency at Γ, without any longitudinal shift, was typically 1% from the measured one and at worst 35% (17 crystals), and the entropy, which lacks the spins' part, up to 22% too low (4)."}, "notes": ["The force constants are from frozen waves at 8 distinct wavevectors, on a superlattice that is at least 10 Å across.", "The LO–TO splitting is from Born charges and ε∞ found by perturbation theory with PBEsol+U, on the crystal as relaxed in PBEsol+U, with a U of 3.5 eV on Fe, so the longitudinal modes and the highest frequency are less sure than the rest.", "The optical frequencies at Γ are without the shift of the longitudinal modes.", "The sums over the modes are given whether or not the crystal survives to each temperature, and leave out anharmonicity, thermal expansion and the spins' part.", "An instability between the calculated wavevectors could be missed, as could a weak one to a uniform strain.", "The Debye temperature is that of a Debye spectrum with the same mean frequency, and can lie far from the usual one, which rests on the sound waves.", "The dispersion's lines are in the reciprocal axes of the conventional cell, and run from Γ up to the wave that doubles the primitive cell. A point with * is interpolated, which is least sure for the lowest branches, and can make a real mode imaginary. At ζ = 0 the longitudinal modes have their shift for that direction.", "Wavevectors q are in the reciprocal axes of the conventional cell.", "The remaining notes are on the crystal's structure and ground state.", "Without a U, the gap in r²SCAN+rVV10 of a compound with moments on an open d shell can be several times too narrow.", "r²SCAN+rVV10 can choose the wrong magnetic order, or give one to a crystal that really has none."], "caution": "Some of these results are doubtful; see the notes after them.", "values": {"has_imaginary_modes": false, "highest_frequency_cm-1": 300, "optical_frequencies_at_gamma_cm-1": [32, 33, 34, 38, 40, 46, 57, 60, 60, 61, 62, 65, 66, 73, 74, 76, 77, 79, 80, 82, 82, 90, 91, 97, 101, 107, 109, 109, 111, 112, 113, 114, 117, 121, 130, 132, 141, 148, 158, 163, 166, 170, 176, 176, 177, 192, 196, 196, 200, 200, 204, 223, 223, 227, 227, 235, 239, 244, 244, 251, 252, 268, 274, 287, 291, 292, 296, 299, 299], "highest_longitudinal_frequency_at_gamma_cm-1": 300, "frequencies_at_zone_boundary_cm-1": {"q = (0, 0, 1/2)": [25, 25, 25, 25, 34, 34, 43, 43, 45, 45, 55, 55, 62, 62, 70, 70, 73, 73, 78, 78, 79, 79, 88, 88, 92, 92, 100, 100, 107, 107, 110, 110, 114, 114, 115, 115, 126, 126, 135, 135, 155, 155, 165, 165, 174, 174, 176, 176, 196, 196, 198, 198, 200, 200, 223, 223, 227, 227, 237, 237, 244, 244, 251, 251, 272, 272, 291, 291, 295, 295, 300, 300], "q = (1/2, 1/2, 0)": [28, 32, 35, 42, 45, 51, 53, 55, 55, 57, 58, 59, 62, 64, 65, 68, 74, 76, 76, 76, 80, 80, 86, 87, 88, 90, 93, 94, 103, 105, 112, 113, 114, 115, 121, 121, 122, 123, 123, 126, 141, 142, 148, 152, 162, 165, 186, 190, 199, 200, 205, 205, 229, 230, 232, 233, 233, 234, 238, 238, 238, 240, 256, 257, 270, 272, 275, 278, 281, 282, 284, 287], "q = (0, 1/2, 0)": [29, 31, 36, 37, 40, 42, 42, 45, 46, 50, 52, 56, 56, 58, 63, 65, 65, 69, 74, 74, 86, 86, 86, 86, 87, 88, 96, 98, 105, 108, 110, 112, 112, 114, 115, 115, 127, 128, 136, 139, 150, 152, 164, 165, 176, 176, 176, 176, 196, 196, 197, 197, 200, 200, 223, 223, 227, 227, 244, 244, 245, 246, 253, 253, 267, 270, 287, 289, 295, 296, 298, 300], "q = (0, 1/2, 1/2)": [29, 29, 34, 34, 40, 40, 43, 43, 49, 49, 50, 50, 58, 58, 69, 69, 72, 72, 74, 74, 80, 80, 87, 87, 88, 88, 97, 97, 108, 108, 112, 112, 112, 112, 114, 114, 130, 130, 138, 138, 150, 150, 164, 164, 176, 176, 176, 176, 196, 196, 197, 197, 200, 200, 223, 223, 227, 227, 244, 244, 244, 244, 253, 253, 269, 269, 289, 289, 295, 295, 299, 299], "q = (1/2, 0, 0)": [30, 33, 37, 39, 51, 51, 52, 54, 54, 57, 58, 59, 61, 63, 68, 69, 69, 72, 72, 77, 78, 79, 82, 84, 95, 95, 100, 101, 103, 105, 108, 110, 112, 114, 119, 119, 119, 124, 126, 131, 139, 142, 145, 152, 162, 168, 185, 194, 197, 200, 204, 205, 229, 230, 232, 233, 234, 234, 238, 239, 239, 244, 253, 253, 271, 275, 276, 277, 280, 281, 287, 289], "q = (1/2, 1/2, 1/2)": [31, 31, 36, 36, 50, 50, 53, 53, 58, 58, 58, 58, 63, 63, 65, 65, 74, 74, 75, 75, 80, 80, 87, 87, 90, 90, 96, 96, 104, 104, 113, 113, 113, 113, 121, 121, 123, 123, 126, 126, 141, 141, 149, 149, 164, 164, 188, 188, 200, 200, 205, 205, 230, 230, 232, 232, 234, 234, 238, 238, 239, 239, 256, 256, 271, 271, 276, 276, 282, 282, 286, 286], "q = (1/2, 0, 1/2)": [32, 32, 37, 37, 52, 52, 54, 54, 55, 55, 57, 57, 67, 67, 69, 69, 70, 70, 73, 73, 78, 78, 84, 84, 94, 94, 99, 99, 104, 104, 110, 110, 112, 112, 118, 118, 123, 123, 127, 127, 140, 140, 149, 149, 165, 165, 190, 190, 199, 199, 205, 205, 229, 229, 233, 233, 234, 234, 239, 239, 241, 241, 253, 253, 273, 273, 276, 276, 280, 280, 288, 288]}, "dispersion_cm-1": {"(ζ, 0, 0)": {"ζ = 0": [0, 0, 0, 32, 33, 34, 39, 40, 46, 57, 60, 60, 61, 63, 65, 66, 73, 74, 76, 77, 79, 80, 82, 87, 90, 91, 99, 101, 107, 109, 109, 111, 112, 113, 114, 117, 121, 129, 132, 141, 148, 158, 163, 166, 170, 175, 176, 177, 192, 196, 197, 199, 204, 216, 223, 223, 227, 231, 235, 239, 244, 244, 251, 252, 268, 274, 287, 291, 292, 296, 299, 299], "ζ = 1/4*": [30, 31, 33, 35, 40, 41, 48, 48, 48, 51, 56, 57, 61, 64, 68, 70, 70, 73, 77, 78, 78, 81, 83, 87, 89, 91, 93, 93, 104, 107, 107, 110, 115, 116, 117, 119, 124, 130, 130, 136, 139, 146, 158, 163, 164, 168, 187, 188, 190, 197, 203, 204, 215, 221, 223, 228, 231, 231, 241, 243, 243, 244, 249, 250, 269, 274, 283, 284, 287, 289, 293, 294], "ζ = 1/2": [30, 33, 37, 39, 51, 51, 52, 54, 54, 57, 58, 59, 61, 63, 68, 69, 69, 72, 72, 77, 78, 79, 82, 84, 95, 95, 100, 101, 103, 105, 108, 110, 112, 114, 119, 119, 119, 124, 126, 131, 139, 142, 145, 152, 162, 168, 185, 194, 197, 200, 204, 205, 229, 230, 232, 233, 234, 234, 238, 239, 239, 244, 253, 253, 271, 275, 276, 277, 280, 281, 287, 289]}, "(0, ζ, 0)": {"ζ = 0": [0, 0, 0, 32, 33, 34, 39, 44, 46, 57, 60, 61, 62, 64, 65, 66, 73, 75, 76, 79, 80, 81, 82, 84, 90, 91, 97, 101, 109, 109, 110, 111, 113, 114, 114, 117, 121, 129, 132, 142, 148, 158, 163, 166, 170, 175, 176, 184, 192, 196, 196, 199, 200, 204, 223, 223, 227, 227, 239, 244, 244, 245, 252, 252, 268, 274, 287, 291, 292, 296, 299, 299], "ζ = 1/4*": [18, 19, 28, 31, 36, 42, 42, 42, 47, 52, 54, 56, 60, 62, 65, 65, 68, 73, 77, 79, 81, 81, 83, 87, 90, 91, 96, 100, 106, 109, 110, 112, 112, 113, 116, 116, 124, 130, 133, 141, 148, 156, 163, 166, 172, 175, 176, 181, 193, 196, 196, 200, 200, 202, 223, 223, 227, 227, 242, 244, 244, 246, 252, 252, 267, 272, 287, 290, 294, 296, 298, 300], "ζ = 1/2": [29, 31, 36, 37, 40, 42, 42, 45, 46, 50, 52, 56, 56, 58, 63, 65, 65, 69, 74, 74, 86, 86, 86, 86, 87, 88, 96, 98, 105, 108, 110, 112, 112, 114, 115, 115, 127, 128, 136, 139, 150, 152, 164, 165, 176, 176, 176, 176, 196, 196, 197, 197, 200, 200, 223, 223, 227, 227, 244, 244, 245, 246, 253, 253, 267, 270, 287, 289, 295, 296, 298, 300]}, "(0, 0, ζ)": {"ζ = 0": [0, 0, 0, 32, 34, 38, 39, 40, 47, 57, 60, 61, 62, 63, 66, 67, 74, 76, 76, 77, 79, 82, 82, 90, 91, 92, 97, 101, 107, 109, 111, 112, 112, 113, 115, 117, 121, 130, 132, 141, 148, 158, 163, 166, 171, 175, 176, 177, 192, 196, 196, 199, 200, 204, 223, 223, 227, 227, 235, 239, 244, 244, 251, 252, 270, 274, 289, 291, 293, 296, 299, 300], "ζ = 1/4*": [13, 14, 20, 32, 33, 34, 38, 42, 46, 55, 57, 59, 61, 62, 68, 69, 71, 76, 78, 78, 78, 80, 85, 90, 91, 92, 98, 101, 106, 109, 110, 111, 113, 114, 115, 116, 123, 130, 131, 139, 151, 157, 164, 166, 171, 176, 176, 176, 194, 196, 196, 200, 200, 202, 223, 223, 227, 227, 236, 238, 244, 244, 251, 252, 271, 274, 290, 291, 294, 295, 299, 300], "ζ = 1/2": [25, 25, 25, 25, 34, 34, 43, 43, 45, 45, 55, 55, 62, 62, 70, 70, 73, 73, 78, 78, 79, 79, 88, 88, 92, 92, 100, 100, 107, 107, 110, 110, 114, 114, 115, 115, 126, 126, 135, 135, 155, 155, 165, 165, 174, 174, 176, 176, 196, 196, 198, 198, 200, 200, 223, 223, 227, 227, 237, 237, 244, 244, 251, 251, 272, 272, 291, 291, 295, 295, 300, 300]}}, "density_of_states": {"bin_width_cm-1": 20, "percent_of_modes": [0, 6, 10, 12, 10, 10, 8, 3, 5, 6, 4, 8, 7, 4, 7]}, "mean_frequency_cm-1": 144, "mean_frequency_by_element_cm-1": {"Ba": 64, "Fe": 197, "Se": 136}, "debye_temperature_of_the_mean_frequency_K": 277, "widest_gap_cm-1": 10, "branch_groups": [{"branches": 64, "range_cm-1": [0, 257], "kinetic_energy_percent": {"Se": 52, "Fe": 29, "Ba": 19}}, {"branches": 8, "range_cm-1": [267, 300], "kinetic_energy_percent": {"Fe": 68, "Se": 32}}], "zero_point_energy_meV_per_atom": 26.8, "vibrational_free_energy_meV_per_atom": {"50 K": 26, "100 K": 20, "200 K": -5, "298 K": -40, "600 K": -193, "1000 K": -455}, "vibrational_entropy_J_per_K_mol_atoms": {"50 K": 6.6, "100 K": 16.1, "200 K": 30.1, "298 K": 39.3, "600 K": 56.3, "1000 K": 68.9}, "isochoric_heat_capacity_J_per_K_mol_atoms": {"50 K": 10.1, "100 K": 17.3, "200 K": 22.3, "298 K": 23.7, "600 K": 24.6, "1000 K": 24.8}, "isochoric_specific_heat_at_298_K_J_per_g_K": 0.293, "mean_on_site_force_constant_N_per_m": {"Ba": 39, "Fe": 147, "Se": 110}, "rms_displacement_along_one_axis_at_298_K_Å": {"Ba": 0.144, "Fe": 0.104, "Se": 0.121}, "rms_displacement_along_one_axis_at_0_K_Å": {"Ba": 0.047, "Fe": 0.046, "Se": 0.047}, "rms_displacement_by_axis_at_298_K_Å": {"Ba": {"a": 0.117, "b": 0.151, "c": 0.162}, "Fe": {"a": 0.093, "b": 0.105, "c": 0.112}, "Se": {"a": 0.108, "b": 0.123, "c": 0.131}}}, "measured": ["Measured on BaFe2Se3 (Pnma): Debye temperature 435 K (powder, from Debye-model fit to temperature dependence of 57Fe centre shift, Mössbauer centre shift).", "Measured on BaFe2Se3 (Pnma): highest zone-centre phonon 290 cm⁻¹ (single crystal, 300 K, polarised Raman scattering)."], "structure": {"cell": {"a": 5.374, "b": 9.146, "c": 12.08}, "sites": [["Ba", "2a", 0, 0.2239, 0], ["Ba", "2b", 0.5, 0.2711, 0.3681], ["Fe", "4c", 0.2638, 0.1114, 0.6797], ["Fe", "4c", 0.2647, 0.3971, 0.6956], ["Se", "2a", 0, 0.0608, 0.2775], ["Se", "2a", 0, 0.2676, 0.5656], ["Se", "2a", 0, 0.4838, 0.3292], ["Se", "2b", 0.5, 0.0115, 0.0403], ["Se", "2b", 0.5, 0.2396, 0.8267], ["Se", "2b", 0.5, 0.4248, 0.093]], "relaxed_in": "r²SCAN+rVV10", "starting_structure": "a measured one from the Crystallography Open Database"}, "ground_state": {"method": "r²SCAN+rVV10", "program": "dft", "energy_above_hull_meV_per_atom": 0, "magnetic_order": "antiferromagnetic"}, "notes_on_the_results": {"notes": ["Those differ slightly, which adds to the error of any difference between the runs, and can by itself fail a check.", "The zone's boundary is listed only where a wave doubles the cell. The softest mode there has 50% of its kinetic energy on Se, 32% on Ba and 18% on Fe, and moves the atoms mostly along b. Se moves furthest.", "The forces are those of its calculated antiferromagnetic order at 0 K.", "The remaining notes are on the crystal's structure and ground state.", "The crystal's relaxation began in space group Pnma with 24 atoms in the primitive cell, and didn't keep that symmetry."]}, "run_times": {"this_property": ["r²SCAN+rVV10 single point, 184 runs (spin-polarised): from 46 s (48 atoms, 24 k-points) to 6.5 min (96 atoms, 12 k-points) on 16 vCPUs, summing to 6.6 h.", "PBEsol+U single point (48 atoms, 16 k-points, spin-polarised): 32 s on 16 vCPUs (AMD EPYC).", "PBEsol+U relaxation, 2 runs (48 atoms, 16 k-points, spin-polarised): 4.0 min (2 steps) and 11 min (9 steps) on 16 vCPUs (AMD EPYC).", "PBEsol+U single point, 2 runs (48 atoms, spin-polarised): 4.5 min (36 k-points) and 7.6 min (48 k-points) on 16 vCPUs (AMD EPYC).", "PBEsol+U single point with band energies, 3 runs (48 atoms, 36 k-points, spin-polarised): from 5.1 min (bands at 10 k-points) to 14 min (bands at 47 k-points) on 16 vCPUs (AMD EPYC), summing to 29 min.", "PBEsol+U DFPT permittivity and Born charges with their ground state (48 atoms, 3×3×3 k-mesh, 4×4×4 k-mesh for the field's response in a reduced basis, spin-polarised): 83 min on 32 vCPUs (Intel Xeon).", "phonopy, phonon spectrum and thermal properties from given force constants (24 atoms): 6 s on 4 vCPUs (Intel Xeon).", "phonopy, phonon density of states from given force constants (24 atoms): 2 s on 4 vCPUs (Intel Xeon).", "phonopy, phonon dispersion from given force constants (24 atoms): 2 s on 4 vCPUs (Intel Xeon).", "Together these used 164 vCPU-hours."]}}